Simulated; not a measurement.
{"formula": "LaMg", "space_group": "Pm-3m", "property": "relaxed structure and ground state", "method": {"name": "r²SCAN+D4", "program": "dft", "in_general": "The crystal is relaxed with density functional theory in a plane-wave PAW code, using r²SCAN+D4, with spin. That is r²SCAN, a meta-GGA functional, with the D4 correction for dispersion forces. DFT starts from a learned potential's guess (PET-MAD or PET-OMat) where that lies near the starting structure, and from the starting structure too where the guess goes far. A few collinear magnetic orders are tried wherever a moment survives, and the relaxation keeps the starting symmetry unless such an order lowers it. All this is at 0 K, for perfectly ordered crystals, without zero-point energy, spin–orbit coupling or a Hubbard U. D4 adds an attraction between pairs of atoms, whose strength goes by their elements, their numbers of neighbours and their estimated charges, and a term for triples. For many elements the pairs' strength can change abruptly with the number of neighbours, which put steps of up to 40 meV per atom in the energies of their measured crystals as we scaled the cells. Such steps turned up with Be, Na, Mg, K, Ca, Cr, Mn, Fe, Co, Ni, Rb, Sr, Tc, Ru, Pd, In, Sn, Cs, Ba, Eu, Re, Os, Tl and Pb, though seldom with some of them. Smaller ones, of up to about 7 meV per atom, also turned up with some of the other elements, most often Mo and W."}, "notes": ["The dispersion term of r²SCAN+D4 can change abruptly with an atom's number of neighbours. As we scaled measured crystals' cells, this put steps of up to 29 meV per atom in the energies of some with Mg. We didn't check this crystal or its elements' references for such a step. One could make its cell and energy wrong."], "structure": {"cell": {"a": 3.966}, "sites": [["La", "1a", 0, 0, 0], ["Mg", "1b", 0.5, 0.5, 0.5]], "relaxed_in": "r²SCAN+D4", "starting_structure": "a measured one from the Crystallography Open Database", "before_relaxation": {"space_group": "Pm-3m", "cell": {"a": 3.97}, "sites": [["La", "1a", 0, 0, 0], ["Mg", "1b", 0.5, 0.5, 0.5]]}}, "values": {"volume_Å3_per_atom": 31.2, "density_g_per_cm3": 4.34, "formation_energy_eV_per_atom": -0.137, "band_gap_eV": 0.0, "magnetic_order": "none"}, "measured": ["Measured at an unlisted temperature: a = 3.970 Å (Iandelli and Palenzona, Journal of the Less-Common Metals 9, 1, 1965; COD 1523871). The relaxed volume is 0.3% smaller."], "notes_on_the_results": {"notes": ["Relaxed LaMg: space group Pm-3m, 2 atoms in the primitive cell, 31.20 Å³ per atom, 4.34 g/cm³", "Neighbours: La has 8 Mg at 3.44 Å and 6 La at 3.97 Å. Mg has 8 La at 3.44 Å [cube]. The shortest Mg–Mg distance is 3.97 Å.", "Formation energy: −0.137 eV per atom, from double hcp La (space group P6_3/mmc) and hcp Mg (space group P6_3/mmc).", "Magnetism: no moments. No lower state came from starting with parallel or opposed spins.", "Band gap (r²SCAN+D4): none, so it is a metal. The density of states at the Fermi level, averaged over about 0.1 eV, is 1.05 per eV per atom."]}, "run_times": {"this_calculation": ["r²SCAN+D4 single point, 8 runs: from 4 s (2 atoms, 128 k-points, spin-polarised) to 7 s (4 atoms, 432 k-points, spin-polarised, light settings) on 4 vCPUs, summing to 39 s.", "r²SCAN+D4 relaxation, 2 runs (2 atoms): 5 s (1,458 k-points, 4 steps) and 6 s (3,456 k-points, 2 steps) on 4 vCPUs (Intel Xeon).", "r²SCAN+D4 single point with band energies (2 atoms, 686 k-points, bands at 140 k-points): 4 s on 4 vCPUs (Intel Xeon).", "Together these used 3.6 vCPU-minutes."]}}